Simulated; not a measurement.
{"property": "core-level binding energies and their shifts (XPS)", "surface": "bare α-Al₂O₃(0001)", "species": "ZrCp(NMe2)3 ((cyclopentadienyl)tris(dimethylamido)zirconium), after a reaction on the surface. It is split into C6H18N3Zr (bonded to the surface's Al and O) and C5H5 (bonded to the surface's Al). Within the adsorbate 5 Zr–C bonds opened. Within the slab 2 Al–O bonds formed.", "structure_from": "r²SCAN+rVV10 in our DFT code relaxed it, after a search with a learned potential. That search was for the whole adsorbate and met this product on the way, so other products may lie lower, and the barrier to it wasn't calculated. In that functional it lies at -5.58 eV from the clean slab and the free adsorbate.", "series": ["Core levels of the products of the adsorption of compounds of Zr on bare α-Al₂O₃(0001), changing the ligands", "Core levels of the products of the adsorption of ZrCp(NMe2)3 on bare oxides, changing the oxide", "Core levels of the products of the adsorption of ZrCp(NMe2)3 on α-Al₂O₃(0001), changing how the surface is ended"], "slab": "The slab was cut from the bulk crystal, with 4 Al–O₃–Al layers, of which the lowest is held. Its back is bare and relaxed. Here its cell has 56 Al, 84 O, Zr, 11 C, 23 H and 3 N in all, on 1.37 nm², which makes 0.73 of the added species per nm².", "definition": "A binding energy is the energy that takes one electron out of that atom's core shell, with the other electrons relaxed and the nuclei held, as in the main line of an X-ray photoelectron spectrum (XPS). It counts from the clean face's vacuum level, with the substrate's own lines held where they are on the clean face, as spectra are aligned in practice. A measured spectrum counts from the sample's Fermi level, and so lies several eV lower, so it's the distances between the lines here, the substrate's included, that compare with one. A shift is this line less the other, so that a positive one is a higher binding energy. Its initial-state part is the change in the depth of the shell's Kohn–Sham level without a hole, and its final-state part is the rest, which is negative where the hole is better screened. Satellites, multiplets and vibrations are left out.", "method": "Plane-wave PAW DFT in VASP 6.6.1, in r²SCAN, HSE06 and PBEsol, all on that one structure, with a cutoff of 450 eV, real-space projectors, Gaussian smearing of 0.05 eV, the Γ point, and the Coulomb kernel cut off across the vacuum. The PAW files are Al_GW, O, Zr_sv, C, H and N_GW. Each energy is the difference of two self-consistent total energies, with and without the hole (ΔSCF). The hole is spherical and has no spin, and the rest of the core is frozen. The runs have no spin. The electron leaves the slab. Our own classical correction turns the thin slab, with a hole in every cell, into a thick solid with one hole. It treats the hole as a charge in a layered dielectric (after Komsa and Pasquarello, Phys. Rev. Lett. 110, 095505, 2013), whose permittivity is the slab's own answer to a field in r²SCAN. With a hole the bands' fillings are held, with few or no empty bands, so VASP's warnings of too few bands and of their order are expected. The energy is minimised until a step gains under 3 meV, or for at most 16 steps (twice, if those still gain over 30), in PBEsol from the ground state's orbitals, and then in each other functional from the last one's. That aims at the state which grows out of the ground state, though where the hole pulls an empty level down, electrons can drift into it. Charges are Bader's, from critic2, and count the hole's own. They're only a rough guide to a shift, since a hole makes its atom's basin swell, and the border between two atoms of one element moves easily. So a species' gain of Bader electrons overstates what the hole draws from the slab, most of all where its atom is bonded to the surface. A bond here is a distance within about 0.4 Å of the sum of two covalent radii.", "scale": "The calculation gives only differences, so each functional is made to match one measured line of each element, which no shift depends on: Zr 3d5/2 at 178.8 eV from the Fermi level in zirconium (as given by the X-Ray Data Booklet), with HSE06 made to match r²SCAN on ZrCl4 gas instead; N 1s at 405.52 eV in NH3 gas (as given by Jana and Herbert, 2023); C 1s at 290.84 eV in CH4 gas (as given by Wang and Chong, 2025); O 1s at 539.9 eV in H2O gas (as given by Ozaki et al., 2016); Al 2p3/2 at 72.7 eV from the Fermi level in aluminium (as given by Preobrajenski et al., 2021), with HSE06 made to match r²SCAN on AlCl3 gas instead. ", "known_errors": "Our lab check was on OH, water and small molecules on oxides, half of them on TiO₂. r²SCAN missed 14 measured shifts between two lines of one element in one sample by 0.30 eV on average, or 11% of their mean size (HSE06 by 0.31 eV and PBEsol by 0.29 eV), and by 1.1 at most, and had the right sign in 14 of the 14 of 0.2 eV or more. It missed 4 distances between lines of unlike elements by 0.34 eV on average, or 0.16% (HSE06 by 0.26 eV and PBEsol by 0.53 eV), and by 0.5 at most. That met our own marks. It had no case like this one, with such a species on this sort of substrate, so these values' errors may be larger. A transition metal's own line in a compound is less sure: r²SCAN missed 6 measured shifts of Ti, Cr, Fe and Co between gases by 0.45 eV on average, or 18% (HSE06 by 0.30 eV). The scale of Zr and Al is set in a metallic crystal, and carries over to other materials less well. On such scales r²SCAN's binding energies of gases were off from measurements by -0.1 to +0.1 eV for Sn, -1.2 to -0.3 eV for Ti, -1.1 to -0.3 eV for Cr, +0.3 to +0.4 eV for Fe and +0.2 to +0.9 eV for Co (at most 0.3%), and no other element was tested. A distance between such a line and another element's has that error too, and shifts between like compounds should be surer. On the molecules by which we chose the PAW files, r²SCAN's shifts differed on average from those of all-electron PySCF, whose whole core relaxes, by 0.05 eV for Zr (2%; 4 molecules; 0.05 eV in the final-state part alone), 0.04 eV for N (1%; 8 molecules; 0.02 eV in the final-state part alone), 0.05 eV for C (1%; 10 molecules; 0.03 eV in the final-state part alone), 0.03 eV for O (2%; 8 molecules; 0.05 eV in the final-state part alone) and 0.15 eV for Al (6%; 6 molecules; 0.09 eV in the final-state part alone). In tests on a few insulators and semiconductors, a line moved by 0.03 eV on average and 0.16 at most with the holes twice as far apart, at the same coverage (21 holes, in PBEsol); by 0.03 eV on average and 0.10 at most with a thicker slab (9 holes, in PBEsol); by 0.01 eV on average and 0.08 at most with a finer k-mesh (15 holes, in PBEsol); by 0.03 eV on average and 0.13 at most with a cutoff of 600 eV and exact projectors (9 holes, in r²SCAN). Between our thin slabs of one compound, the distance of the substrate's own lines from each other varies by up to about 0.4 eV (0.7 in SrTiO₃). No shift of a surface species from a free molecule was checked against measurements, and such a one also has the error of the face's vacuum level. The lines are for this coverage, and include the field of the species in the other cells. In three PBEsol tests outside metals, a quarter of the coverage moved a line by 0.14 to 0.37 eV, or 14 to 27% of the species' change to the vacuum level. A line also depends on its structure: bonds 0.02 Å shorter moved one molecule's Hf 4f by 0.22 eV.", "not_calculated": "The lines of 1 further sort of atom in or beside the species.", "substrate": {"about": "Its own lines are of a hole on one atom near the clean slab's middle, which is only 3 Å under its outermost atoms, moved by their initial-state shifts to the mean of that element's atoms there.", "binding_energy_eV": {"Al 2p3/2": {"r²SCAN": 78.69, "HSE06": 78.57, "PBEsol": 78.47}, "O 1s": {"r²SCAN": 535.34, "HSE06": 535.24, "PBEsol": 535.46}}, "electronic_permittivity_in_the_slab's_middle_in_r²SCAN": 3.2, "change_of_the_vacuum_level_from_the_clean_face's_in_r²SCAN_eV": -0.16}, "lines": [{"line": "Zr 3d5/2", "atom": "Zr1", "which_is": "Zr in C6H18N3Zr, bonded to 3 N, and to 3 O of the surface", "atoms_like_it_with_itself": 1, "bond_lengths_ang": {"N": [2.01, 2.28, 2.34], "surface O": [2.16, 2.19, 2.24]}, "height_over_the_clean_face's_outermost_heavy_atom_ang": 1.5, "doubt": "Its energy was slow to settle, probably as electrons drifted into a level that the hole pulls down. So every functional's value may include some or all of that transfer, and a measured line may be split, or lie higher. ", "binding_energy_eV": {"r²SCAN": 186.77, "HSE06": 186.84, "PBEsol": 186.52}, "shifts": [{"from": "free ZrCp(NMe2)3's Zr bonded to 3 N and 5 C", "eV": {"r²SCAN": 1.31, "HSE06": 1.44, "PBEsol": 1.33}, "initial-state_part_in_r²SCAN_eV": 1.93, "final-state_part_in_r²SCAN_eV": -0.62}], "in_r²SCAN": {"bader_charge_without_and_with_the_hole_e": [2.5, 2.41], "species'_gain_of_bader_electrons_with_the_hole": 0.34, "correction_for_the_hole's_images_already_included_eV": 2.48}}, {"line": "N 1s", "atom": "N2", "which_is": "N in C6H18N3Zr, bonded to 2 C and Zr, and to Al of the surface", "atoms_like_it_with_itself": 2, "bond_lengths_ang": {"C": [1.47, 1.48], "Zr": [2.34], "surface Al": [1.91]}, "height_over_the_clean_face's_outermost_heavy_atom_ang": 2.2, "binding_energy_eV": {"r²SCAN": 403.73, "HSE06": 403.83, "PBEsol": 403.9}, "shifts": [{"from": "free ZrCp(NMe2)3's N bonded to 2 C and Zr (the mean of 3 such atoms, at 402.79 eV in r²SCAN, which lie from 402.59 to 402.92)", "eV": {"r²SCAN": 0.93, "HSE06": 1.03, "PBEsol": 0.91}, "initial-state_part_in_r²SCAN_eV": 1.42, "final-state_part_in_r²SCAN_eV": -0.49}], "in_r²SCAN": {"bader_charge_without_and_with_the_hole_e": [-1.45, -1.3], "species'_gain_of_bader_electrons_with_the_hole": 0.18, "range_of_the_like_atoms'_initial-state_shifts_from_this_one_eV": [0.0, 0.06], "correction_for_the_hole's_images_already_included_eV": 2.5}}, {"line": "C 1s", "atom": "C3", "which_is": "C in C5H5, bonded to H and 2 C, and to Al of the surface", "atoms_like_it_with_itself": 1, "bond_lengths_ang": {"H": [1.09], "C": [1.45, 1.45], "surface Al": [2.05]}, "height_over_the_clean_face's_outermost_heavy_atom_ang": 2.6, "binding_energy_eV": {"r²SCAN": 288.23, "HSE06": 288.24, "PBEsol": 288.4}, "shifts": [{"from": "free ZrCp(NMe2)3's C bonded to H, 2 C and Zr", "eV": {"r²SCAN": -1.61, "HSE06": -1.71, "PBEsol": -1.5}, "initial-state_part_in_r²SCAN_eV": -1.06, "final-state_part_in_r²SCAN_eV": -0.55}], "in_r²SCAN": {"bader_charge_without_and_with_the_hole_e": [-0.48, -1.41], "species'_gain_of_bader_electrons_with_the_hole": 0.15, "correction_for_the_hole's_images_already_included_eV": 2.53}}, {"line": "N 1s", "atom": "N4", "which_is": "N in C6H18N3Zr, bonded to 2 C and Zr", "atoms_like_it_with_itself": 1, "bond_lengths_ang": {"C": [1.45, 1.45], "Zr": [2.01]}, "height_over_the_clean_face's_outermost_heavy_atom_ang": 2.7, "binding_energy_eV": {"r²SCAN": 402.94, "HSE06": 402.98, "PBEsol": 403.15}, "shifts": [{"from": "free ZrCp(NMe2)3's N bonded to 2 C and Zr (the mean of 3 such atoms, at 402.79 eV in r²SCAN, which lie from 402.59 to 402.92)", "eV": {"r²SCAN": 0.15, "HSE06": 0.17, "PBEsol": 0.16}, "initial-state_part_in_r²SCAN_eV": 0.96, "final-state_part_in_r²SCAN_eV": -0.81}], "in_r²SCAN": {"bader_charge_without_and_with_the_hole_e": [-1.28, -1.19], "species'_gain_of_bader_electrons_with_the_hole": 0.2, "correction_for_the_hole's_images_already_included_eV": 2.53}}, {"line": "C 1s", "atom": "C5", "which_is": "C in C6H18N3Zr, bonded to 3 H and N", "atoms_like_it_with_itself": 1, "bond_lengths_ang": {"H": [1.09, 1.1, 1.1], "N": [1.45]}, "height_over_the_clean_face's_outermost_heavy_atom_ang": 2.8, "binding_energy_eV": {"r²SCAN": 290.03, "HSE06": 290.04, "PBEsol": 290.04}, "shifts": [{"from": "free ZrCp(NMe2)3's C bonded to 3 H and N", "eV": {"r²SCAN": -0.78, "HSE06": -0.77, "PBEsol": -0.76}, "initial-state_part_in_r²SCAN_eV": 0.03, "final-state_part_in_r²SCAN_eV": -0.81}], "in_r²SCAN": {"bader_charge_without_and_with_the_hole_e": [0.35, -0.74], "species'_gain_of_bader_electrons_with_the_hole": 0.14, "correction_for_the_hole's_images_already_included_eV": 2.54}}, {"line": "C 1s", "atom": "C6", "which_is": "C in C6H18N3Zr, bonded to 3 H and N", "atoms_like_it_with_itself": 5, "bond_lengths_ang": {"H": [1.09, 1.1, 1.1], "N": [1.47]}, "height_over_the_clean_face's_outermost_heavy_atom_ang": 2.9, "binding_energy_eV": {"r²SCAN": 290.87, "HSE06": 290.92, "PBEsol": 290.85}, "shifts": [{"from": "free ZrCp(NMe2)3's C bonded to 3 H and N", "eV": {"r²SCAN": 0.06, "HSE06": 0.11, "PBEsol": 0.05}, "initial-state_part_in_r²SCAN_eV": 0.8, "final-state_part_in_r²SCAN_eV": -0.74}], "in_r²SCAN": {"bader_charge_without_and_with_the_hole_e": [0.32, -0.79], "species'_gain_of_bader_electrons_with_the_hole": 0.13, "range_of_the_like_atoms'_initial-state_shifts_from_this_one_eV": [-0.23, 0.27], "correction_for_the_hole's_images_already_included_eV": 2.56}}, {"line": "C 1s", "atom": "C7", "which_is": "C in C5H5, bonded to H and 2 C", "atoms_like_it_with_itself": 4, "bond_lengths_ang": {"H": [1.08], "C": [1.38, 1.42]}, "height_over_the_clean_face's_outermost_heavy_atom_ang": 3.2, "binding_energy_eV": {"r²SCAN": 288.11, "HSE06": 288.14, "PBEsol": 288.24}, "shifts": [{"from": "free ZrCp(NMe2)3's C bonded to H, 2 C and Zr", "eV": {"r²SCAN": -1.72, "HSE06": -1.81, "PBEsol": -1.66}, "initial-state_part_in_r²SCAN_eV": -1.07, "final-state_part_in_r²SCAN_eV": -0.65}], "in_r²SCAN": {"bader_charge_without_and_with_the_hole_e": [-0.12, -1.23], "species'_gain_of_bader_electrons_with_the_hole": 0.13, "range_of_the_like_atoms'_initial-state_shifts_from_this_one_eV": [-0.08, 0.15], "correction_for_the_hole's_images_already_included_eV": 2.56}}, {"line": "O 1s", "atom": "O8", "which_is": "surface O bonded to 3 Al, and to Zr of the species", "atoms_like_it_with_itself": 3, "bond_lengths_ang": {"Al": [1.8, 1.87, 1.99], "species Zr": [2.19]}, "height_over_the_clean_face's_outermost_heavy_atom_ang": -0.1, "binding_energy_eV": {"r²SCAN": 535.9, "HSE06": 535.87, "PBEsol": 536.01}, "shifts": [{"from": "the substrate's own line", "eV": {"r²SCAN": 0.56, "HSE06": 0.63, "PBEsol": 0.55}, "initial-state_part_in_r²SCAN_eV": 0.64, "final-state_part_in_r²SCAN_eV": -0.08}], "in_r²SCAN": {"bader_charge_without_and_with_the_hole_e": [-1.6, -0.94], "range_of_the_like_atoms'_initial-state_shifts_from_this_one_eV": [-0.01, 0.17], "correction_for_the_hole's_images_already_included_eV": 2.33}}, {"line": "Al 2p3/2", "atom": "Al9", "which_is": "surface Al bonded to 3 O, and to N of the species", "atoms_like_it_with_itself": 2, "bond_lengths_ang": {"O": [1.7, 1.71, 1.8], "species N": [1.91]}, "height_over_the_clean_face's_outermost_heavy_atom_ang": 0.3, "binding_energy_eV": {"r²SCAN": 78.17, "HSE06": 78.12, "PBEsol": 78.06}, "shifts": [{"from": "the substrate's own line", "eV": {"r²SCAN": -0.52, "HSE06": -0.45, "PBEsol": -0.41}, "initial-state_part_in_r²SCAN_eV": -0.66, "final-state_part_in_r²SCAN_eV": 0.14}], "in_r²SCAN": {"bader_charge_without_and_with_the_hole_e": [2.46, 2.91], "range_of_the_like_atoms'_initial-state_shifts_from_this_one_eV": [0.0, 0.07], "correction_for_the_hole's_images_already_included_eV": 2.34}}, {"line": "Al 2p3/2", "atom": "Al10", "which_is": "surface Al bonded to 3 O, and to C of the species", "atoms_like_it_with_itself": 1, "bond_lengths_ang": {"O": [1.74, 1.76, 1.77], "species C": [2.05]}, "height_over_the_clean_face's_outermost_heavy_atom_ang": 0.5, "binding_energy_eV": {"r²SCAN": 77.44, "HSE06": 77.35, "PBEsol": 77.39}, "shifts": [{"from": "the substrate's own line", "eV": {"r²SCAN": -1.25, "HSE06": -1.23, "PBEsol": -1.08}, "initial-state_part_in_r²SCAN_eV": -1.23, "final-state_part_in_r²SCAN_eV": -0.02}], "in_r²SCAN": {"bader_charge_without_and_with_the_hole_e": [2.45, 2.77], "correction_for_the_hole's_images_already_included_eV": 2.37}}, {"line": "O 1s", "atom": "O11", "which_is": "surface O bonded to 5 Al", "atoms_like_it_with_itself": 2, "bond_lengths_ang": {"Al": [1.87, 2.0, 2.01, 2.07, 2.13]}, "height_over_the_clean_face's_outermost_heavy_atom_ang": -2.2, "binding_energy_eV": {"r²SCAN": 535.62, "HSE06": 535.52, "PBEsol": 535.74}, "shifts": [{"from": "the substrate's own line", "eV": {"r²SCAN": 0.28, "HSE06": 0.28, "PBEsol": 0.27}, "initial-state_part_in_r²SCAN_eV": 0.37, "final-state_part_in_r²SCAN_eV": -0.09}], "in_r²SCAN": {"bader_charge_without_and_with_the_hole_e": [-1.7, -0.99], "range_of_the_like_atoms'_initial-state_shifts_from_this_one_eV": [0.0, 0.27], "correction_for_the_hole's_images_already_included_eV": 2.22}}], "agreement_of_the_functionals": {"shifts_whose_sign_they_agree_on": 10, "shifts_whose_sign_they_disagree_on": 0, "other_shifts_within_0.1_eV_of_zero_in_one_or_more": 1, "their_mean_span": "0.10 eV, or 12% of the shifts' mean size"}, "clean_face's_top_atoms'_binding_energies_in_r²SCAN_eV": ["Al bonded to 3 O, 0.0 Å deep: 79.04", "O bonded to 3 Al, 0.1 Å deep: 535.48", "Al bonded to 6 O, 1.0 Å deep: 78.19", "Al bonded to 6 O, 1.3 Å deep: 78.65"], "structure": {"about": "In Å, with z along the outward normal. The atoms with lines are numbered, and the rest of the species and the slab's nearest atoms follow.", "cell_ang": [[12.576, 0.0, 0.0], [-6.288, 10.891, 0.0], [0.0, 0.0, 22.0]], "atoms": ["Zr1 0.00 0.00 0.00", "N2 -1.57 1.61 0.65", "C3 -4.57 -5.91 1.05", "N4 1.59 0.17 1.22", "C5 3.02 -0.06 1.30", "C6 -2.77 1.27 1.42", "C7 -2.40 -5.49 1.64", "O8 -0.30 1.40 -1.66", "Al9 -1.90 2.04 -1.18", "Al10 -4.51 -5.77 -1.00", "O11 3.86 1.41 -3.74", "C -3.61 -4.88 1.36", "C -3.89 -7.17 1.24", "C -2.58 -6.90 1.56", "H -1.47 -5.00 1.86", "H -3.83 -3.82 1.33", "H -5.64 -5.77 1.21", "H -4.29 -8.16 1.04", "H -1.79 -7.64 1.68", "C 1.01 0.44 2.52", "H 1.24 -0.36 3.24", "H 1.36 1.40 2.93", "H -0.09 0.51 2.47", "H 3.24 -0.84 2.04", "H 3.54 0.86 1.60", "H 3.42 -0.37 0.33", "C -1.72 -1.96 1.55", "N -0.55 -2.11 0.67", "C 0.54 -2.83 1.37", "H -1.98 -2.91 2.02", "H -1.53 -1.25 2.37", "H -2.58 -1.62 0.97", "H 0.26 -3.88 1.55", "H 1.44 -2.81 0.76", "H 0.76 -2.36 2.33", "C -0.92 2.80 1.24", "H -3.33 0.48 0.92", "H -3.44 2.14 1.49", "H -2.53 0.96 2.44", "H -1.63 3.64 1.25", "H -0.58 2.63 2.26", "H -0.07 3.10 0.63", "O -2.12 3.66 -1.67", "O -3.11 0.95 -1.72", "O -3.01 -6.32 -1.70", "O -4.78 -4.16 -1.66", "O -5.80 -6.79 -1.66", "Al 2.65 0.47 -4.80", "Al 0.86 2.60 -2.51", "Al -0.94 -2.70 -1.11", "Al -0.09 -0.07 -3.00", "Al 3.51 3.11 -2.75", "Al 5.37 0.98 -2.47", "Al 5.37 0.96 -5.08", "Al 2.69 0.47 -2.22", "O 1.32 -0.54 -1.61", "O 4.22 -0.14 -1.68", "O -1.17 -0.99 -1.64", "O 4.94 2.51 -1.65", "O 1.19 1.02 -3.77", "O 5.64 -0.48 -3.80", "O 2.35 2.08 -1.70", "O 6.43 1.94 -3.80", "O 0.59 -3.23 -1.70", "O 2.83 -1.04 -3.67", "O 4.04 -0.02 -5.99"]}, "run_times": ["the ground state of a slab in VASP, in PBEsol and then r²SCAN and then HSE06, with its answer to a field (178 atoms): 2,284 s on 16 vCPUs (Intel Xeon).", "a core hole of a slab in VASP, in PBEsol and then r²SCAN and then HSE06, 11 runs (178 atoms): 954 to 2,174 s each on 16 vCPUs (AMD EPYC, Intel Xeon)."]}